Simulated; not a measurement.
{"formula": "Ta2Ru5CuB2", "space_group": "P4/mbm", "property": "orbital make-up of the electronic states", "method": {"name": "r²SCAN, with Löwdin's projections of the states", "program": "our DFT code", "known_error": "In our tests on 61 crystals, our DFT code and VASP agreed within 0.05 eV on a centre and 1 point on a share nine times in ten, but another choice of orbitals often changes a share by 10 to 60% of itself, and typically moves a centre by 0.1 eV, or by 0.3 for an early metal's d and 0.7 for a metal's p."}, "notes": ["Our DFT code projects the states on free atoms' orbitals, made orthogonal by Löwdin's method, and our own script averages over energy, so counts and shares are approximate.", "A shell's centre is the mean energy of the middle 80% of its filled states, over all its element's atoms, and its marks are the means around their 10% and 90% points. Its count includes its share of the bonds, so a formally empty shell has one too.", "Energies are from the Fermi level, and states are counted down to −12 eV, or −17 for Ta 5d and B 2p. A shell may have gaps between its marks, so its centre is a mean and needn't be a level. Weight in a distant band can pull a mark far out, and the centre too.", "Densities of states are of both spins, and are converged to about 5%, except beside narrow peaks and in dips. Those at the Fermi level are averaged over about 0.1 eV, so beside a steep edge they take in its tail.", "The rest of the states lies in shells that aren't named, such as most elements' outer s, or in no orbital, as between the atoms. Most metals' empty p shells aren't projected on, so their neighbours' counts and shares take in part of that weight.", "These states are calculated without spin–orbit coupling, which would split Ta 5d."], "structure": {"cell": {"a": 9.155, "c": 3.004}, "sites": [["Ta", "4g", 0.1771, 0.6771, 0], ["Ru", "2c", 0, 0.5, 0.5], ["Ru", "8j", 0.0732, 0.2132, 0.5], ["Cu", "2a", 0, 0, 0], ["B", "4g", 0.374, 0.874, 0]], "relaxed_in": "r²SCAN", "starting_structure": "a calculated one from the Alexandria database"}, "values": {"filled_shells": {"Ta 5d": {"electrons_per_atom": 3.7, "centre_eV": -3.15, "lower_mark_eV": -5.9, "upper_mark_eV": -0.9}, "Ru 4d": {"electrons_per_atom": 7.3, "centre_eV": -3.05, "lower_mark_eV": -5.8, "upper_mark_eV": -0.8}, "Cu 3d": {"electrons_per_atom": 9.6, "centre_eV": -3.03, "lower_mark_eV": -4.4, "upper_mark_eV": -1.3}, "B 2p": {"electrons_per_atom": 2.5, "centre_eV": -4.63, "lower_mark_eV": -6.7, "upper_mark_eV": -1.6}}, "states_at_the_fermi_level_per_eV_per_atom": 0.62, "mean_states_per_eV_per_atom_in_ranges_from_the_fermi_level": {"−1.5 to 0 eV": 0.82, "−0.3 to 0 eV": 0.67, "0 to 0.3 eV": 0.55, "0 to 1.5 eV": 0.48}, "shares_at_the_fermi_level_percent": {"Ru 4d": 63, "Ta 5d": 17, "Cu 3d": 10, "B 2p": 3, "the rest": 6}, "states_at_the_fermi_level_per_eV_per_atom_of_its_element": {"Ta 5d": 0.53, "Ru 4d": 0.79, "Cu 3d": 0.65, "B 2p": 0.093}}, "ground_state": {"method": "r²SCAN", "program": "our DFT code", "energy_above_hull_meV_per_atom": 27, "magnetic_order": "none"}, "notes_on_the_results": {"notes": ["Within 1.5 eV of the Fermi level the density of states, per eV and atom and averaged over about 0.1 eV, is highest (1.15) at −1.35 eV. Within 1.5 eV of the Fermi level it is lowest (0.26) at +1.00 eV."]}, "run_times": {"this_property": ["Our DFT code, r²SCAN single point with density of states (20 atoms, 192 k-points, 1,078-point k-mesh for the density of states): 69 s on 16 vCPUs (Intel Xeon)."]}}